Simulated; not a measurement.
{"formula": "RaCoIO6", "space_group": "P312", "property": "electric field gradients and quadrupole couplings", "method": {"name": "r²SCAN", "program": "dft", "known_error": "In our tests on 74 crystals, 83 quadrupole couplings of various elements lay typically 10% from the measured ones, and within 25% four times in five, though small ones can be far off."}, "notes": ["The gradients are for atoms at rest. Vzz is the tensor's principal value of largest size. A coupling is the size of eQVzz/h, for the isotope's tabulated quadrupole moment Q (Stone, IAEA, INDC(NDS)-0833, 2021).", "Spin–orbit coupling is left out, which can move the gradients at and beside I. In our tests it moved some heavy elements' by next to nothing, and Bi's in Bi₂Se₃ by over half.", "We haven't compared a gradient at Ra with measurement, so the known error doesn't cover it.", "The remaining notes are on the crystal's structure and ground state.", "Nearly all the compounds of Ra from which the hull is built are copies of like elements' compounds, so a missing competing phase is likelier than usual.", "The gap in r²SCAN is typically 20 to 30% too narrow, by our tests."], "values": {"sites": {"Ra": {"Vzz_1e21_V_per_m2": -50.4, "asymmetry": 0.0}, "Co": {"Vzz_1e21_V_per_m2": 1.57, "asymmetry": 0.0, "isotope": "59Co", "quadrupole_coupling_size_MHz": 16.0, "highest_NQR_line_MHz": 3.42}, "I": {"Vzz_1e21_V_per_m2": 4.36, "asymmetry": 0.0, "Vzz_axis": "along c", "isotope": "127I", "quadrupole_coupling_size_MHz": 72.6, "highest_NQR_line_MHz": 21.8}, "O": {"Vzz_1e21_V_per_m2": 12.7, "asymmetry": 0.79, "isotope": "17O", "quadrupole_coupling_size_MHz": 7.85, "highest_NQR_line_MHz": 2.15}}}, "structure": {"cell": {"a": 5.054, "c": 6.049}, "sites": [["Ra", "1a", 0, 0, 0], ["Co", "1d", "1/3", "2/3", 0.5], ["I", "1f", "2/3", "1/3", 0.5], ["O", "6l", 0.3817, 0.002, 0.6765]], "relaxed_in": "r²SCAN", "starting_structure": "a guess, made by putting other elements into another crystal's structure, with its cell estimated from like compounds, by learned potentials and a fit to DFT's volumes"}, "ground_state": {"method": "r²SCAN", "program": "dft", "energy_above_hull_meV_per_atom": 0, "magnetic_order": "none"}, "notes_on_the_results": {"notes": ["By Löwdin's projections, I's p orbital along the axis of Vzz holds 0.82 electrons, and the two across it 0.84 each on average. These counts move charge from anions to cations, so they compare only between sites with like neighbours, and to about 0.03 electron. In our tests an imbalance of under 0.2 electron followed the gradient poorly."]}, "run_times": {"this_property": ["r²SCAN single point with electric field gradients (9 atoms, 294 k-points): 38 s on 4 vCPUs (Intel Xeon).", "r²SCAN single point (9 atoms, 294 k-points): 43 s on 4 vCPUs (Intel Xeon).", "Together these used 5.4 vCPU-minutes."]}}